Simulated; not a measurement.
{"property": "formation energy and charge levels of a defect in a 2D semiconductor or insulator", "host": "monolayer phosphorene (black phosphorus)", "formula": "P", "defect": "Nb on a site of P", "symbol": "Nb_P", "series": ["Atoms on a site of P, in monolayer phosphorene, with what is put in changing", "Monolayers with Nb on the site of an atom, with the host changing"], "method": "Plane-wave PAW DFT in our DFT code, on a free-standing monolayer that repeats only in its plane, with no symmetry and no vibrations. r²SCAN+rVV10 made 103 rough relaxations in a cell of 48 sites at one k-point, from different sites, remade bonds, random moves and net spins, and from the lowest neutral shapes among 120 relaxations in a learned potential. The search had no starts from the learned potential PET-MAD. In 3,051 other cases its starts gave a neutral form over 0.1 eV (4% of a typical gap) below the other first starts' in 1.0%, and such a form of another defect in 2.4%. That test covered only neutral states. r²SCAN+rVV10 relaxed the lowest few at each charge in the main cell of 144 sites at Γ, and HSE06, which has no dispersion here, relaxed the lowest few of those, and each charge's shape at the next. r²SCAN+rVV10 also tried HSE06's lowest. rev-vdW-DF2 relaxed only r²SCAN+rVV10's lowest, or failing that HSE06's. Each of these three functionals has its own lattice, which is held. Forces were brought under 0.025 eV/Å. The charges from −2 to +2 were tried. The screened hybrid is a single point on HSE06's structure. It is r²SCAN with a share of exact exchange that follows the sheet's calculated screening, from 7% at short range to 100% at long range. Spin–orbit coupling is only in the values that name it, which are single points with any moment along the normal. Each listed charge's lowest state in the main cell was tested by our DFT code's search for lower electronic states. A charged cell is corrected to a lone defect by our own form of the dielectric-slab correction (after Komsa and others, Phys. Rev. X 4, 031044), with r²SCAN+rVV10's static polarisabilities and the far atoms' potentials. The large cell has 256 sites.", "lab_check_and_known_error": "This kind missed its lab check for levels, sites and ionisation energies, and passed it for the type of doping. The levels were measured by tunnelling in Mo and W dichalcogenides on substrates, while these sheets are free, and are themselves uncertain by 0.1 to 0.35 eV. With spin–orbit shifts added, HSE06's one-electron levels missed 21 measured depths by 0.30 eV on average (14% of the gap, against a mark of 10%), mostly by being shallower, and ordered 87% of clearly different pairs rightly. Its charge transition levels missed 12 by 0.29 eV (15%), the screened hybrid's by 0.27 (14%), and both ordered only 55% rightly. HSE06 had the measured type of doping in 24 of 26 cases, and the site, shape or spin in 10 of 14, some of them measured on thicker crystals, and two hosts' ionisation energies missed by 3% on average. Before doubtful measurements were set aside those were 25 of 29, 10 of 15 and, for three hosts, 6%. No formation energy was checked against a measurement. In r²SCAN+rVV10, and mostly in Mo and W dichalcogenides, a cell about twice as large moved formation energies and levels by 0.02 eV on average (under 1% of the mean energy or gap), though a shallow carrier's can move by 0.2. In that functional VASP repeated 49 formation energies to 0.02 eV on average (0.7% of their mean size), and 99 levels to under 0.01 eV (0.3% of the gap). In 59 cases from across this kind, a search with three times the starts found an HSE06 state that was over 0.1 eV lower (4% of a typical gap) at 10 of 195 charges, by up to 0.85 eV, though at none in a Mo or W dichalcogenide.", "definitions": "A defect counts as named while its guests stay near their sites and no other atom leaves its own by most of a bond. Other defects of the same atoms, such as swaps, weren't searched in full. Charge transition levels are thermodynamic, between the lowest shapes and spins found at each charge, and include the weakly screened energy of charging a sheet in vacuum. Of the band gaps, only the screened hybrid's and G₀W₀'s have that energy too, so a level just beyond another method's edge (a negative depth) can be inside a free sheet's gap. The screened hybrid's depths can be a few tenths of an eV too large, as its gap is mostly wider than G₀W₀'s and lacks spin–orbit coupling. A substrate or a dielectric would narrow the gap, and make donors and acceptors shallower. A carrier spreads over the cell if its mean weight on the outer half of the atoms is over 60% of that on all. A charge that is only such a carrier isn't counted, and a method that doesn't hold a charge has no value for its levels. A defect that is positive at mid-gap acts as a donor, and one that is negative as an acceptor, while a neutral one may still be a deep trap. There two charges are given where a level lies within 0.1 eV, and a neutral defect's spread carrier counts as given up. The screening length is 2π times the in-plane polarisability. One-electron levels are Kohn–Sham eigenvalues above that method's valence band, aligned by the far atoms with no charge correction. They're among the ten bands on either side of the last filled one, less those that spread over the cell. Without spin or spin–orbit coupling each holds two electrons. HSE06's solid reservoirs have r²SCAN+rVV10's cells, which are scaled to its own minimum unless they hold layers, chains or molecules. In a limit that is rich in one of the host's elements, the monolayer sets the other's, and no further compound is considered. A method in which the monolayer is unstable against its elements has no such limits. Heights count from the bent sheet, and nearest atoms are in Å from the defect's middle, with z along the normal. Moments are Hirshfeld's. A small v is a vacancy.", "notes": ["Nb_P(-1) bends or strains the whole cell, so its energy depends on the cell's size.", "At the charge +2, HSE06 didn't hold a further hole at the defect.", "In HSE06 the level to the charge -2 lies well inside the conduction band, and isn't listed."], "host_values": {"lattice_constants_Å": {"HSE06": [3.284, 4.583], "r²SCAN+rVV10": [3.288, 4.587], "rev-vdW-DF2": [3.309, 4.541]}, "bonds_in_HSE06_Å": {"P–P": [2.2, 2.23]}, "band_gap_eV": {"HSE06": 1.6, "screened hybrid": 2.15, "r²SCAN+rVV10": 1.03, "rev-vdW-DF2": 0.78, "r²SCAN+rVV10 with spin–orbit coupling": 1.03, "G₀W₀ from r²SCAN, on HSE06's structure": 2.18}, "valence_band_from_the_vacuum_eV": {"HSE06": -5.46, "screened hybrid": -5.76, "r²SCAN+rVV10": -5.2, "rev-vdW-DF2": -5.16, "r²SCAN+rVV10 with spin–orbit coupling": -5.2}, "static_screening_length_in_r²SCAN+rVV10_Å": 32.4}, "formation_energy_when_neutral_eV": {"caution": "Some of these results are doubtful; see the notes after them.", "from bcc Nb and black P": {"HSE06": 1.1, "r²SCAN+rVV10": 1.14, "rev-vdW-DF2": 1.07, "r²SCAN+rVV10 in the large cell": 1.17}, "with P from the monolayer itself": {"HSE06": 1.1, "r²SCAN+rVV10": 1.23, "rev-vdW-DF2": 1.18}, "notes_on_the_results": {"caution": ["The defect bends or strains the whole cell, so its energies depend on the cell's size, and a substrate would change them."]}}, "charge_with_the_Fermi_level_at_mid_gap": {"HSE06": "0", "screened hybrid": "0", "r²SCAN+rVV10": "0", "rev-vdW-DF2": "0"}, "charges_stable_within_the_gap": {"HSE06": [0], "screened hybrid": [1, 0, -1]}, "charge_transition_levels": [{"transition": "(+1/0)", "from_the_vacuum_eV": {"HSE06": -5.52, "screened hybrid": -5.5, "r²SCAN+rVV10": -5.46, "r²SCAN+rVV10 with spin–orbit coupling": -5.46, "r²SCAN+rVV10 in the large cell": -5.45}, "above_the_valence_band_eV": {"HSE06": -0.06, "screened hybrid": 0.26, "r²SCAN+rVV10": -0.26, "r²SCAN+rVV10 with spin–orbit coupling": -0.26, "r²SCAN+rVV10 in the large cell": -0.25}, "below_the_conduction_band_eV": {"HSE06": 1.65, "screened hybrid": 1.89, "r²SCAN+rVV10": 1.29, "r²SCAN+rVV10 with spin–orbit coupling": 1.29, "r²SCAN+rVV10 in the large cell": 1.28}}, {"transition": "(0/-1)", "from_the_vacuum_eV": {"HSE06": -3.81, "screened hybrid": -3.88, "r²SCAN+rVV10": -3.9, "r²SCAN+rVV10 with spin–orbit coupling": -3.91, "r²SCAN+rVV10 in the large cell": -3.9}, "above_the_valence_band_eV": {"HSE06": 1.65, "screened hybrid": 1.87, "r²SCAN+rVV10": 1.29, "r²SCAN+rVV10 with spin–orbit coupling": 1.29, "r²SCAN+rVV10 in the large cell": 1.29}, "below_the_conduction_band_eV": {"HSE06": -0.06, "screened hybrid": 0.28, "r²SCAN+rVV10": -0.26, "r²SCAN+rVV10 with spin–orbit coupling": -0.26, "r²SCAN+rVV10 in the large cell": -0.26}}], "agreement_of_the_methods": "HSE06, r²SCAN+rVV10 and rev-vdW-DF2 agree on the sign of the formation energy from the elements, and span 0.07 eV, or 6% of the largest. HSE06, screened hybrid, r²SCAN+rVV10 and rev-vdW-DF2 agree on its charge at mid-gap. From the vacuum, the 3 functionals' (+1/0) levels span 0.06 eV, or 4% of HSE06's gap. From the vacuum, the 3 functionals' (0/-1) levels span 0.09 eV, or 6% of HSE06's gap.", "states": [{"charge": 1, "method": "HSE06", "net_spin_μB": 1, "structure": "One Nb lies 0.19 Å inwards and 0.80 Å sideways from a site of P, with 7 P at 2.37, 2.49 (×2), 2.66 (×2) and 2.90 (×2) Å. The sheet bends by 0.5 Å across the cell.", "largest_moments_μB": ["Nb 0.76"], "Bader_charges_e": ["Nb +1.37"], "one_electron_levels_in_the_gap_eV": {"HSE06": ["0.98 (×2): up, empty, 57% on P, 43% on Nb", "1.49: up, empty, 96% on P", "1.54: up, empty, 96% on P", "0.67: down, empty, 65% on P, 35% on Nb", "1.24 (×2): down, empty, 60% on P, 40% on Nb", "1.53: down, empty, 95% on P, 5% on Nb"], "r²SCAN+rVV10 with spin–orbit coupling": ["0.25: empty", "0.50: empty", "0.57: empty", "0.76: empty", "0.79: empty"]}, "charge_correction_eV": 0.62, "nearest_atoms": ["Nb 0.00 0.00 0.44", "P 1.59 1.91 0.67", "P -1.59 1.91 0.67", "P 0.00 0.01 -1.93", "P 1.53 -2.17 0.65", "P -1.53 -2.17 0.65", "P 1.64 -1.43 -1.48", "P -1.64 -1.43 -1.48", "P 3.36 0.68 0.62", "P -3.36 0.68 0.62"]}, {"charge": 0, "method": "HSE06", "net_spin_μB": 0, "structure": "One Nb lies 0.24 Å inwards and 0.83 Å sideways from a site of P, with 7 P at 2.38, 2.51 (×2), 2.54 (×2) and 2.86 (×2) Å. The sheet bends by 0.5 Å across the cell.", "Bader_charges_e": ["Nb +1.29"], "one_electron_levels_in_the_gap_eV": {"HSE06": ["1.54: empty, 77% on P, 23% on Nb"], "r²SCAN+rVV10 with spin–orbit coupling": ["0.99 (×2): empty"]}, "nearest_atoms": ["Nb 0.00 0.00 0.35", "P 1.62 1.88 0.71", "P -1.62 1.88 0.71", "P 0.00 0.06 -2.03", "P 1.42 -2.10 0.55", "P -1.42 -2.10 0.55", "P 1.63 -1.37 -1.56", "P -1.62 -1.37 -1.56"], "next_states_found": [{"higher_by_eV": {"HSE06": 0.18}, "net_spin_μB": 2, "structure": "One Nb lies 0.73 Å sideways from a site of P, with 6 P at 2.41, 2.52 (×2), 2.65, 2.84 and 2.88 Å. The sheet bends by 0.4 Å across the cell."}]}, {"charge": -1, "method": "HSE06", "net_spin_μB": 1, "structure": "One Nb lies 0.40 Å inwards and 0.74 Å sideways from a site of P, with 7 P at 2.38, 2.52 (×2), 2.56 (×2), 2.79 and 2.89 Å. The sheet bends by 0.5 Å across the cell.", "largest_moments_μB": ["Nb 0.53", "P 0.14", "P 0.10"], "Bader_charges_e": ["Nb +1.26"], "one_electron_levels_in_the_gap_eV": {"HSE06": ["0.24: up, filled, 63% on P, 37% on Nb", "0.83: up, filled, 69% on P, 31% on Nb", "0.53: down, filled, 69% on P, 31% on Nb"], "r²SCAN+rVV10 with spin–orbit coupling": ["0.19: filled", "0.39: filled", "0.67: filled"]}, "charge_correction_eV": 0.59, "nearest_atoms": ["Nb 0.00 0.00 0.18", "P -1.69 1.82 0.63", "P 1.57 1.89 0.90", "P -0.13 -0.17 -2.19", "P 1.30 -2.13 0.52", "P -1.50 -2.04 0.65", "P 1.55 -1.50 -1.60", "P -1.74 -1.56 -1.51", "P 3.28 0.62 0.63", "P -3.46 0.60 0.52"], "next_states_found": [{"higher_by_eV": {"HSE06": 0.06}, "net_spin_μB": 3, "structure": "One Nb lies 0.25 Å outwards and 0.67 Å sideways from a site of P, with 5 P at 2.49, 2.53 (×2) and 2.79 (×2) Å. The sheet bends by 0.5 Å across the cell."}]}], "lowest_neutral_shapes_of_the_search": [{"method": "r²SCAN+rVV10, roughly, in the small cell", "above_the_lowest_eV": 0.0, "net_spin_μB": 0, "structure": "One Nb lies 0.25 Å inwards and 0.80 Å sideways from a site of P, with 7 P at 2.38, 2.50 (×2), 2.58 (×2) and 2.85 (×2) Å. The sheet bends by 0.3 Å across the cell."}, {"method": "r²SCAN+rVV10, roughly, in the small cell", "above_the_lowest_eV": 0.24, "net_spin_μB": 2, "structure": "One Nb lies 0.08 Å inwards and 0.68 Å sideways from a site of P, with 7 P at 2.41, 2.50 (×2), 2.69, 2.87, 2.95 and 3.17 Å. The sheet bends by 0.2 Å across the cell."}, {"method": "r²SCAN+rVV10, roughly, in the small cell", "above_the_lowest_eV": 1.3, "net_spin_μB": 4, "structure": "One Nb lies 0.19 Å outwards and 0.62 Å sideways from a site of P, with 5 P at 2.48, 2.50 (×2), 2.85 and 2.88 Å. The sheet bends by 0.2 Å across the cell."}], "run_times": ["r²SCAN+rVV10 single point in our DFT code (48 atoms): 12 s on 4 vCPUs (AMD EPYC).", "r²SCAN+rVV10 rough relaxations of the search, up to eight in turn, in our DFT code, 24 runs (48 atoms): 69 to 1,015 s each on 4 vCPUs (AMD EPYC 9755).", "relaxations with a learned potential, and not DFT (48 atoms): 8 s on one shared H100.", "r²SCAN+rVV10 single point in our DFT code, 6 runs (144 atoms): 32 to 179 s each on 16 vCPUs (AMD EPYC, AMD EPYC 9755).", "r²SCAN+rVV10 relaxation in our DFT code, 12 runs (144 atoms): 202 to 526 s each on 16 vCPUs (AMD EPYC 9755, Intel Xeon 6975P-C).", "HSE06 single point in our DFT code (144 atoms): 13 s on one H200.", "HSE06 relaxation in our DFT code, 15 runs (144 atoms): 14 to 51 s each on one H100.", "r²SCAN+rVV10 search for a lower electronic state in our DFT code, 5 runs (144 atoms): 359 to 842 s each on 16 vCPUs (AMD EPYC 9755).", "HSE06 search for a lower electronic state in our DFT code, 6 runs (144 atoms): 29 to 48 s each on one H100.", "screened hybrid single point in our DFT code (144 atoms): 35 s on one H200.", "screened hybrid single point with a search for a lower electronic state in our DFT code, 4 runs (144 atoms): 46 to 111 s each on one H100.", "rev-vdW-DF2 single point in our DFT code (144 atoms): 20 s on 16 vCPUs (AMD EPYC).", "rev-vdW-DF2 relaxation with a search for a lower electronic state in our DFT code, 4 runs (144 atoms): 157 to 671 s each on 16 vCPUs (AMD EPYC 9755).", "r²SCAN+rVV10 spin–orbit single point in our DFT code (144 atoms): 10 s on one H100.", "r²SCAN+rVV10 spin–orbit single point with a search for a lower electronic state in our DFT code, 4 runs (144 atoms): 15 to 37 s each on one H100.", "r²SCAN+rVV10 single point in our DFT code (256 atoms): 11 s on one H200.", "r²SCAN+rVV10 relaxation in our DFT code, 4 runs (256 atoms): 28 to 38 s each on one H100."]}